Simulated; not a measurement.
{"film": "amorphous InGaZnO₄ (cooled at 3 K/ps)", "defect": "an oxygen vacancy", "method": "Plane-wave PAW DFT in VASP 6.6.1, with the potentials In_d, Ga_d_GW, Zn, O and H, at 450 eV, in a periodic amorphous cell of about 72 metal atoms, made self-consistent at the one k-point (¼, ¼, ¼). Each run begins with a rough one in PBEsol, which in a charged cell gives a BRMIX warning, as it starts from neutral atoms. Every run is a single point at a structure that r²SCAN relaxed in our DFT code, in a cell that a learned potential had quenched. A defect's structure is a minimum from a search about one site. It needn't be the lowest there, nor its charge the stable one. The cell has one defect for about 100 O, and a uniform background cancels any charge. Its O are matched to the perfect film's by the least movement, which also names any vacant site, and a distance from the defect is from the nearest of that site and its H. r²SCAN and LAK are meta-GGAs, and HSE06 is a screened hybrid. A shift is a core electron's binding energy, as XPS sees it, less its element's mean in the perfect cell. An initial-state shift has no hole, and is that of the depth of r²SCAN's 1s level, for the metals too. A shift with the hole comes from the cost in total energy of taking an electron from one atom's O 1s, In 3d, Ga 2p or Zn 2p shell and out of the cell, while the valence electrons relax, without spin, and the atoms and the other core electrons are held. That cost less the 1s level's depth is set against its mean over eight O, or two atoms of that metal, drawn at random from the perfect cell, and the difference is added to the initial-state shift. A defect's cell is aligned with the perfect one on the levels of the half of the atoms that lie furthest from the defect. The atoms described are any hydroxyl's O, the nearest metal to any H on metal and, where electrons are trapped, the nearby metal or pair of metals whose spheres gain most s electrons in r²SCAN. Beside an H, those must also match the metals that hold the electrons in our DFT code. If that leaves no O or no metal, the most changed one is added, which is that within 4 Å whose 1s level the defect moves most, up or down. In, Ga and Zn count as bonded to O within 2.65, 2.35 and 2.5 Å, and to H within 2.45, 2.2 and 2.25, and H to O within 1.3.", "film's_making": "The film is modelled by 8 cubic, periodic and stoichiometric cells of 168 atoms, with no surface and no hydrogen of their own. A learned potential cooled each from a melt, at 3 K/ps from 1,900 to 700 K, at no pressure. r²SCAN relaxed the cells to zero pressure, though a cube keeps a shear stress of about 1 GPa, and aged them: it put a vacancy (neutral, and +2) or a proton at each O, or a hydride beside each metal atom, relaxed, undid that and relaxed again, and kept any form that was over 0.04 eV lower with no O–O or metal–metal bond. A wider search can still find lower ones. A sputtered or ALD film isn't made so, and its structure may differ.", "known_errors": "An initial-state shift can have the wrong sign beside a defect: in our first 450 or so defects, r²SCAN's hole added 0.4 to 1.0 eV at a hydroxyl, and took 0.3 to 1.0 eV from a metal with trapped electrons, 0.2 ± 0.1 from a hydride's metal and 0.1 ± 0.2 from an O beside a vacancy. Beside a charged defect that was alone, with no free carriers, the shifts would be roughly 0.2 eV higher for each positive charge and lower for each negative one, which can be 100% of them, and that isn't added. The few drawn atoms leave the zero of the shifts with a hole unsure by about 0.04 eV, or 8% of a shift of 0.5 eV. In five defects' cells, a cutoff of 600 eV or four k-points moved r²SCAN's shifts by at most 0.01 eV, or 2% of their mean size. Between gases, such shifts were within about 5% of those of PySCF with all electrons, though each metal had only two or three gases. No larger cell was tried, and no second code has repeated a film.", "lab_check": "Against hydroxyls' measured O 1s shifts in eight crystalline hydroxides and oxyhydroxides, r²SCAN's were 14% (0.16 eV) off on average, mostly too small, which passes our bar of 25%. LAK's and HSE06's were 12% off. In amorphous InGaZnO₄, ZnGa₂O₄ and ZnAl₂O₄, seven separations of O 1s from a metal's line, less the same in that metal's own oxide, were 92% (0.23 eV) off in r²SCAN, which misses that bar, though the sources themselves scatter by 0.1 to 0.3 eV. The shifts of metal–metal bonds in GaSe and InSe had the right sign and were 33% too small, but are too few for a test. No shift at a vacancy or a hydride was checked.", "series": "XPS shifts: oxygen vacancies in amorphous InGaZnO₄ (cooled at 3 K/ps)", "cell": {"name": "cell 5, site 127", "atoms_with_no_defect": "In24 Ga24 Zn24 O96", "side_Å": 12.88, "film's_density_g/cm³": 5.88}, "charge": "+2", "metals_about_the_vacant_site_in_the_perfect_film": "InGaZn", "atoms_within_4_Å_of_the_defect_or_described_below,_by_their_numbers_in_this_cell,_xyz_in_Å": "the vacant site: 0.00 0.00 0.00; O 129: 0.33 1.13 1.36; Ga 28: 1.84 1.04 0.44; In 3: -0.98 -0.44 2.00; Zn 52: 0.37 -0.26 -2.28; O 110: -1.46 -0.80 -2.12; O 114: 1.63 1.78 -1.28; Zn 69: -1.12 2.34 0.89; O 128: 2.72 -0.57 0.62; O 131: -1.23 2.35 -1.11; O 103: 2.00 -1.02 -2.08; O 113: 0.67 -1.99 2.35; O 122: 0.35 -3.13 -0.26; O 116: -2.32 1.12 1.88; O 118: -1.83 -2.30 1.28; Zn 60: -2.69 1.04 -1.44; In 17: 2.26 -2.42 -0.60; Ga 44: 0.16 2.51 -2.28; O 79: -3.69 -0.22 -0.24; In 0: -2.98 -2.04 -1.01; O 89: -0.05 1.18 -3.57; Ga 41: -0.23 -3.58 1.56; In 15: 2.70 -1.32 2.60", "atoms": [{"line": "O 1s of atom 129", "is": "the most changed O within 4 Å", "neighbours_(and_how_many_O_each_metal_has)": "Ga at 1.77 Å (4 O), Zn at 1.94 Å (4 O), In at 2.15 Å (5 O)", "from_the_defect_Å": 1.8, "in_the_perfect_film": "Ga at 1.85 Å (4 O), Zn at 1.90 Å (4 O), Zn at 2.07 Å (5 O)", "moved_from_there_Å": 0.99, "initial-state_shift_in_r²SCAN_eV": 0.38, "of_which_the_change_from_the_perfect_film_eV": 0.56, "shift_with_the_hole_eV": {"r²SCAN": 0.41, "LAK": 0.43, "HSE06": 0.42}}, {"line": "Zn 2p of atom 52", "is": "the most changed metal within 4 Å", "neighbours": "O at 1.82, 1.91 and 1.98 Å; nearest metal Ga at 2.78 Å", "from_the_defect_Å": 2.32, "in_the_perfect_film": "O at 1.87, 1.95, 1.96 and 2.12 Å; nearest metal Ga at 2.85 Å", "moved_from_there_Å": 0.44, "initial-state_shift_in_r²SCAN_eV": 0.9, "of_which_the_change_from_the_perfect_film_eV": 0.84, "shift_with_the_hole_eV": {"r²SCAN": 0.71, "LAK": 0.74, "HSE06": 0.75}}], "other_atoms_within_4_Å": {"columns": "the atom (and its neighbours), its distance from the defect in Å, its initial-state shift in r²SCAN, and the change in that from the perfect film, in eV", "rows": ["Ga 28 (4 O) 2.16 0.67 0.67", "In 3 (5 O) 2.27 0.38 0.22", "O 110 (InZn4) 2.69 0.21 -0.02", "O 114 (Ga3) 2.73 0.75 0.42", "Zn 69 (4 O) 2.74 -0.09 -0.17", "O 128 (In3Ga) 2.84 0.51 0.21", "O 131 (GaZn2, was Ga2Zn2) 2.87 -0.07 -0.06", "O 103 (In2Zn) 3.06 -0.17 0.31", "O 113 (In3Ga) 3.15 0.55 0.14", "O 122 (InGa2) 3.16 -0.09 0.14", "O 116 (In2Zn, was In2Zn2) 3.19 -0.43 -0.26", "O 118 (In2Ga2, was InGa2) 3.20 0.45 0.24", "Zn 60 (5 O) 3.22 -0.18 -0.41", "In 17 (5 O) 3.37 -0.01 0.00", "Ga 44 (4 O) 3.40 0.09 0.09", "O 79 (In2Zn2) 3.70 0.00 0.03", "In 0 (6 O, was 5 O) 3.75 0.08 0.10", "O 89 (GaZn3) 3.76 0.29 0.09", "Ga 41 (6 O) 3.91 0.16 0.06", "In 15 (5 O) 3.97 0.17 0.10"]}, "initial-state_shifts_in_r²SCAN_of_the_cell's_95_O": {"mean_change_from_the_perfect_film_of_the_12_within_4_Å_eV": 0.15, "greatest_eV": {"here": 1.22, "at_the_same_sites_in_the_perfect_film": 0.79}, "number_over_+0.8_eV": {"here": 1, "at_the_same_sites_in_the_perfect_film": 0}}, "rough_addition_to_the_shifts_beside_the_defect_if_it_were_alone,_with_no_background_or_free_carriers,_as_a_point_charge_in_the_film's_calculated_static_permittivity_eV": 0.41, "mean_seconds_for_one_hole_on_16_vCPUs,_with_the_last_two_starting_from_r²SCAN's_orbitals": {"the start in PBEsol": 230, "r²SCAN": 400, "LAK": 434, "HSE06": 2552}, "run_times": ["r²SCAN ground state, with core levels and field gradients, in VASP, 2 runs (167 to 168 atoms): 863 to 907 s each on 16 vCPUs (AMD EPYC).", "single points with a core hole in r²SCAN, then LAK, then HSE06, in VASP, 2 runs (167 atoms): 3,245 to 3,991 s each on 16 vCPUs (AMD EPYC, Intel Xeon).", "LAK ground state, with core levels and field gradients, in VASP (167 atoms): 720 s on 16 vCPUs (Intel Xeon).", "HSE06 ground state, with core levels and field gradients, in VASP (167 atoms): 3,254 s on 16 vCPUs (Intel Xeon)."]}